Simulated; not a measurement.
{"molecule": "TaF5(CO)", "what": "The cross section and rate for the ionisation of carbonylpentafluorotantalum by electrons, with its polarisability, in the gas", "formula": "CF5OTa", "ligands": {"CO": "carbonyl"}, "about": "Each species is calculated as one molecule in vacuum, in its lowest form found. Molecules are chosen to fill series, and some have never been made.", "series": ["The ions of TaF5L (L neutral), in the gas"], "method": {"structure": "The lowest form found of the neutral, a singlet, from starts that the learned potential OrbMol-v2 proposed. It was relaxed in ωB97X-D3(BJ), in PySCF.", "cross_section": "The binary-encounter-Bethe (BEB) model of Kim and Rudd (Phys. Rev. A 50, 3954), a formula with no fitted constant, on the binding and kinetic energies of Hartree–Fock orbitals from PySCF 2.15.1. Those are in def2-TZVP. The level with the largest share (100%) of the orbital that ωB97X-D3(BJ)'s ion lacks is moved to ωB97M-V's vertical ionisation energy, as is any that lies above that, and the others keep Hartree–Fock's energies, which are often too deep. The rates depend strongly on those levels, so they're rougher than the peak. It's the total over all the ions that a collision gives, but leaves out excitation followed by autoionisation. Orbitals of like energies are listed together. Atoms beyond Ne have that basis uncontracted, and SBKJC core potentials, after Huo and Kim (Chem. Phys. Lett. 319, 576). Ionisation from those cores is left out.", "on_G₀W₀'s_levels": "The same sum, on ωB97X-D3(BJ)'s orbitals in that basis, with their binding energies from PySCF's G₀W₀ (density-fitted, by analytic continuation), and with no level moved. Each estimates a band of the photoelectron spectrum, without spin–orbit coupling, though beyond about 20 eV a real band often breaks up into satellites. Levels that DFT puts deeper than 40 eV only keep DFT's energies, and are marked so. A level's make-up is Löwdin's, in the free atoms' orbitals.", "dipole_and_polarisability": "ωB97M-V without its VV10 term, in PySCF, with all electrons in x2c-TZVPPall and diffuse functions. The polarisability is the electronic part alone, from the dipole in small static fields."}, "checks_against_measurements": ["On 1 measured peak cross section of a transition metal's compound, BEB on Hartree–Fock's levels is off by 0.30 Å² (2.0%), but that is too few to judge. BEB on G₀W₀'s levels is off by 9.7%.", "The rates, and the cross sections away from the peak, aren't checked.", "On 23 measured first photoelectron bands of transition metals' compounds (mostly closed shells), G₀W₀ is off by a mean of 0.25 eV (2.6%) and at most 0.7 eV, which passes the limit of 5% that was set beforehand. Their deeper levels aren't checked.", "On 16 measured polarisabilities (of hydrides, halides, three metallocenes and OsO4), ωB97M-V is off by a mean of 0.31 Å³ (3.6%), which passes the limit of 6% that was set beforehand, as do its trends. It had no case like this one, so this counts as unchecked."], "doubts": ["Some of these results are doubtful; see the notes after them."], "vertical_ionisation_energy_eV": {"ωB97M-V": 14.39, "PBE0-D3(BJ)": 13.83, "r²SCAN-D4": 13.24, "B2GP-PLYP-D3(BJ)": 14.17}, "Hartree–Fock_orbitals_[binding_eV,kinetic_eV,electrons]": [[17.2, 69.7, 2], [17.2, 89.8, 2, "moved to the ionisation energy"], [17.9, 85.6, 10], [18.5, 82.1, 4], [19.1, 70.9, 2], [19.3, 58.1, 4], [19.9, 72.7, 8], [20.6, 78.2, 2], [20.7, 69.9, 2], [23.8, 71.3, 2], [42.2, 107.6, 4], [43.4, 79.6, 2], [43.4, 104.6, 6], [54.9, 47.9, 6], [93.5, 36.2, 2], [311.3, 436.2, 2], [564.3, 794.4, 2], [716.0, 1013.4, 10]], "BEB_cross_section_Å²": {"15 eV": 0.0166, "20 eV": 0.517, "30 eV": 3.57, "50 eV": 7.16, "70 eV": 8.87, "100 eV": 9.81, "200 eV": 9.31, "500 eV": 6.28, "1000 eV": 4.04}, "its_peak": {"eV": 123, "Å²": 9.95}, "BEB_rate_coefficient_for_Maxwellian_electrons_m³_per_s": {"kT = 2 eV": {"value": 9.4e-18, "with_the_methods'_highest_and_lowest_ionisation_energies": [9.4e-18, 1.3e-17]}, "kT = 3 eV": {"value": 2.2e-16, "with_the_methods'_highest_and_lowest_ionisation_energies": [2.2e-16, 2.5e-16]}, "kT = 5 eV": {"value": 3.3e-15, "with_the_methods'_highest_and_lowest_ionisation_energies": [3.3e-15, 3.6e-15]}, "kT = 10 eV": {"value": 3.3e-14, "with_the_methods'_highest_and_lowest_ionisation_energies": [3.3e-14, 3.4e-14]}}, "on_G₀W₀'s_levels": {"G₀W₀_levels_[binding_eV,kinetic_eV,electrons,make-up]": [[14.6, 92.3, 2, "100% F 2p"], [15.0, 77.2, 2, "72% F 2p"], [15.3, 87.6, 10, "99% F 2p"], [15.9, 84.2, 4, "96% F 2p"], [16.8, 74.7, 2, "72% F 2p"], [17.3, 72.8, 8, "78% F 2p"], [17.8, 78.9, 2, "80% F 2p"], [18.2, 63.0, 2, "46% F 2p"], [18.6, 55.9, 4, "66% O 2p, 26% C 2p"], [21.4, 71.4, 2, "57% O 2p, 20% O 2s"], [36.1, 109.9, 4, "95% F 2s"], [37.1, 106.2, 4, "86% F 2s"], [37.5, 80.5, 2, "57% O 2s"], [38.0, 105.3, 2, "85% F 2s"], [49.1, 46.9, 6, "94% Ta 5p", "DFT's"], [83.3, 36.6, 2, "98% Ta 5s", "DFT's"], [284.7, 435.3, 2, "99% C 1s", "DFT's"], [527.6, 793.7, 2, "100% O 1s", "DFT's"], [674.2, 1012.9, 10, "100% F 1s", "DFT's"]], "BEB_cross_section_Å²": {"15 eV": 0.0118, "20 eV": 1.56, "30 eV": 5.31, "50 eV": 9.38, "70 eV": 11.2, "100 eV": 12.1, "200 eV": 11.1, "500 eV": 7.38, "1000 eV": 4.7}, "its_peak": {"eV": 114, "Å²": 12.1}, "BEB_rate_coefficient_for_Maxwellian_electrons_m³_per_s": {"kT = 2 eV": 2.6e-17, "kT = 3 eV": 4.9e-16, "kT = 5 eV": 6e-15, "kT = 10 eV": 5e-14}, "agreement": "Its first level, at 14.56 eV, is 1% above ωB97M-V's vertical ionisation energy. Its peak is 22% above that on Hartree–Fock's levels, and its rate at kT = 3 eV is 125% above theirs."}, "in_ωB97M-V": {"dipole_moment_D": 2.04, "mean_polarisability_Å³": 7.86}, "atoms_in_ωB97X-D3(BJ)_Å": "Ta 0.000 0.000 0.000; F 0.114 1.109 -1.468; F -1.448 -1.098 -0.486; F -1.188 0.965 1.094; F 1.143 -1.403 -0.514; F 1.405 0.663 1.061; C -0.144 -1.509 2.008; O -0.199 -2.177 2.901", "notes_on_the_results": {"doubts": ["ωB97M-V probably spreads the hole over the fluorines too widely. For 112 smaller fluorides where r²SCAN is similarly low, its vertical ionisation energy was a median 0.31 eV (2%) below CCSD(T)'s, and mostly 0.1 to 0.5 eV."]}, "run_times": ["ωB97X-D3(BJ) relaxations of a neutral species, with its vibrations, and its single points in four functionals and with spin–orbit coupling, and its ions at that structure, its Hartree–Fock orbitals and its dipole in small fields, in PySCF (8 atoms): 894 s on 8 vCPUs (AMD EPYC).", "ωB97X-D3(BJ) single points of a neutral and its cation, with the neutral's Hartree–Fock orbitals and G0W0 levels, in PySCF (8 atoms): 120 s on 8 vCPUs (Intel Xeon)."]}